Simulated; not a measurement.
{"formula": "RhS2", "space_group": "Pa-3", "property": "phonon-limited electrical resistivity", "method": {"name": "An attempt at harmonic phonons and their coupling to the electrons by linear response in r²SCAN, without spin–orbit coupling, and then at the Boltzmann equation, whose result our own script scales to the converged plasma energy", "program": "dft", "known_error": "In our tests it gave 0.35 to 1.6 times the measured resistivities of 37 compounds, and typically 0.85 times."}, "notes": ["The remaining notes are on the crystal's structure and ground state.", "A real form can lie above another if it is made at high pressure or temperature. DFT can also misrank two forms, as r²SCAN puts rutile above anatase, and hcp Co above bcc."], "caution": "Some of these results are doubtful; see the notes after them.", "values": {"resistivity_300K_microohm_cm": null}, "structure": {"cell": {"a": 5.739}, "sites": [["Rh", "4a", 0, 0, 0], ["S", "8c", 0.3926, 0.3926, 0.3926]], "relaxed_in": "r²SCAN", "starting_structure": "a calculated one from the Materials Project"}, "ground_state": {"method": "r²SCAN", "program": "dft", "energy_above_hull_meV_per_atom": 91, "magnetic_order": "antiferromagnetic", "kind_of_order_is_decided_in_this_method": false}, "notes_on_the_results": {"notes": ["No value is given. The ground state has moments, which a run in PBEsol didn't keep, and this calculation is of the crystal without them.", "The run's numbers follow all the same. They may be far off.", "The DFT code relaxed the crystal again in r²SCAN, where its volume is 0.3% smaller. Linear response gave its harmonic phonons and their coupling to the electrons, on a mesh that stands for a supercell 11 Å wide. The electrons' smearing of 0.4 eV, with which the phonons were calculated, can hide a weak charge-density wave. For the sums over the Fermi surface, the phonons and their coupling were interpolated onto a much denser mesh.", "By the Boltzmann equation, phonons give a perfect crystal 61.4 μΩ cm at 300 K.", "Carriers, in r²SCAN: a plasma energy of 4.00 eV, 0.75 states per eV per atom at the Fermi level, and a root mean square speed of 0.36 × 10⁶ m/s. The density of states is averaged over much less than 0.1 eV, and a mean over that range differs from it.", "Scattering: λ = 0.89, and λ_tr = 0.94 with each collision counted by how much it turns the current. Half of λ_tr comes from phonons under 18.1 meV. The lifetime, by Drude's formula, is 4.98 fs.", "In μΩ cm, the resistivity is 1207 λ_tr over the square of the plasma energy in eV, times 0.92 for how fully 300 K excites the phonons, and times 0.94 for the rest: the current favours the states that scatter least, and the bands change within kT of the Fermi level. With only the temperature and the phonons' excitation changed, as in Ziman's formula, it rises by 0.385% per K at 300 K, and falls to 7.48 μΩ cm at 77 K, where that formula errs high. Half of the resistivity at 77 K comes from phonons under 16.2 meV.", "The mean free path, weighted by the current, is 2.20 nm. That is so short that a real crystal's resistivity would begin to saturate, below this value. A square wire 8 nm wide along an edge of the cubic cell would have 71.4 μΩ cm, if its walls scatter every electron diffusely. Wires in other directions may differ: in our two tests on cubic metals, they gave up to 7% more in NiAl, and about twice as much in ReO₃.", "By Drude's formula, the resistivity is scaled from the plasma energy on the Fermi surface's mesh to the converged one. The mean free path isn't scaled, and its change with the mesh isn't given. With an eighth of the points on the mesh for the Fermi surface, the resistivity comes out within 1%, and the wire's differs by under 1%. The full mesh's density of states is within 3% of the converged one. The phonons' own mesh wasn't refined.", "The remaining notes are on the crystal's structure and ground state.", "The crystal lies 91 meV per atom above another structure of this formula, one built by analogy with a form of IrS₂, in space group Pnma.", "The magnetic order is undecided, since the lowest states are too close to rank with confidence. DFT often gives a metal weak moments that the real one lacks, so this one's may not be real.", "In its magnetic order, a distortion strains the crystal by up to 0.3%, which is averaged out in the structure that is given.", "The ground state leaves out spin–orbit coupling, which is strong on Rh, and can change or remove the moments, and with them the order and any gap."]}, "run_times": {"this_property": ["r²SCAN single point, 2 runs (12 atoms): 5 s (54 k-points) and 11 s (432 k-points) on 4 vCPUs (AMD EPYC).", "r²SCAN relaxation (12 atoms, 250 k-points, 4 steps): 6 s on 16 vCPUs (AMD EPYC).", "r²SCAN DFPT electron–phonon coupling with its ground state, Boltzmann resistivity and Eliashberg equations (12 atoms, 6×6×6 k-mesh, 2×2×2 q-mesh, 14×14×14 fine k- and q-mesh): 8.1 min on 60 vCPUs (Intel Xeon).", "Together these used 8.1 vCPU-hours."]}}